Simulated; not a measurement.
{"formula": "YMo2F11", "space_group": "Ibam", "property": "orbital make-up of the electronic states", "method": {"name": "r²SCAN+U (U = 2.7 eV on Mo), with Löwdin's projections of the states", "program": "our DFT code", "known_error": "In our tests on eleven compounds of Cr to Ni, VASP's U, which acts on other orbitals than our DFT code's, gave the d states 1 to 9 points more of the valence edge, in one made the lowest empty state another band's, and moved the d states' centre up by up to 0.4 eV and the anion's p down by up to 0.6 in the five where those were compared, while another choice of orbitals often changes a share by 10 to 60% of itself."}, "notes": ["Our DFT code projects the states on free atoms' orbitals, made orthogonal by Löwdin's method, and our own script averages over energy, so counts and shares are approximate.", "A shell's centre is the mean energy of the middle 80% of its filled states, over all its element's atoms, and its marks are the means around their 10% and 90% points. Its count includes its share of the bonds, so a formally empty shell has one too.", "What a shell has below the lowest energy that is counted, as in the 2s bands of N, O and F, is left out, so its count can be short.", "Energies are from the valence-band top, and states are counted down to −12 eV. A shell may have gaps between its marks, so its centre is a mean and needn't be a level. Weight in a distant band can pull a mark far out, and the centre too.", "The U lowers the filled states of the shell that it acts on and raises the empty ones, so these figures depend on its size.", "The shares of the highest filled and the lowest empty state are means over any states that are degenerate with them. Those within 0.3 eV can differ, since a flatter band nearby can outweigh that state.", "The rest of the states lies in shells that aren't named, such as most elements' outer s, or in no orbital, as between the atoms. Most metals' empty p shells aren't projected on, so their neighbours' counts and shares take in part of that weight.", "The d shell of Y is wide enough to take in part of the neighbours' states, so its weight in the filled states can be too high.", "The remaining notes are on the crystal's structure and ground state.", "The gap in r²SCAN+U may be too narrow, but a U on Mo or W can also open a gap in a crystal that is really a metal.", "r²SCAN+U can choose the wrong magnetic order, or give one to a crystal that really has none."], "caution": "The crystal's structure or ground state is in some doubt; see the notes after the results.", "structure": {"cell": {"a": 7.542, "b": 9.705, "c": 10.578}, "sites": [["Y", "4a", 0, 0, 0.25], ["Mo", "8j", 0.1392, 0.3193, 0], ["F", "4d", 0.5, 0, 0], ["F", "8j", 0.1325, 0.7164, 0], ["F", "16k", 0.0959, 0.185, 0.1395], ["F", "16k", 0.2341, 0.0708, 0.3691]], "relaxed_in": "r²SCAN+U (U = 2.7 eV on Mo)", "starting_structure": "a calculated one from the Alexandria database"}, "values": {"filled_shells": {"Y 4d": {"electrons_per_atom": 0.9, "centre_eV": -4.76, "lower_mark_eV": -6.0, "upper_mark_eV": -3.0}, "Mo 4d": {"electrons_per_atom": 3.4, "centre_eV": -3.85, "lower_mark_eV": -6.5, "upper_mark_eV": -0.1}, "F 2p": {"electrons_per_atom": 5.6, "centre_eV": -4.0, "lower_mark_eV": -6.1, "upper_mark_eV": -2.5}}, "shares_within_0.3_eV_of_the_valence_band_top_percent": {"Mo 4d": 57, "F 2p": 39, "Y 4d": 1, "the rest": 3}, "shares_within_0.3_eV_of_the_conduction_band_bottom_percent": {"Mo 4d": 77, "F 2p": 15, "Y 4d": 1, "the rest": 8}, "shares_of_the_highest_filled_state_percent": {"Mo 4d": 56, "F 2p": 42, "the rest": 2}, "shares_of_the_lowest_empty_state_percent": {"Mo 4d": 80, "F 2p": 12, "Y 4d": 1, "the rest": 7}}, "ground_state": {"method": "r²SCAN+U", "program": "our DFT code", "energy_above_hull_meV_per_atom": 6, "magnetic_order": "antiferromagnetic"}, "notes_on_the_results": {"notes": ["The remaining notes are on the crystal's structure and ground state.", "The electrons with a U may settle in several states, and this is the lowest that a search found in this cell."]}, "run_times": {"this_property": ["Our DFT code, r²SCAN+U single point with density of states (28 atoms, 4×4×4 k-mesh, 9×9×9 k-mesh for the density of states, spin-polarised): 3.0 min on 16 vCPUs (AMD EPYC)."]}}